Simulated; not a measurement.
{"formula": "UAuSb2", "space_group": "P4/nmm", "property": "orbital make-up of the electronic states", "method": {"name": "r²SCAN, with Löwdin's projections of the states", "program": "our DFT code", "known_error": "In our tests on 61 crystals, our DFT code and VASP agreed within 0.05 eV on a centre and 1 point on a share nine times in ten, but another choice of orbitals often changes a share by 10 to 60% of itself, and typically moves a centre by 0.1 eV, or by 0.3 for an early metal's d and 0.7 for a metal's p."}, "notes": ["Our DFT code projects the states on free atoms' orbitals, made orthogonal by Löwdin's method, and our own script averages over energy, so counts and shares are approximate.", "A shell's centre is the mean energy of the middle 80% of its filled states, over all its element's atoms, and its marks are the means around their 10% and 90% points. Its count includes its share of the bonds, so a formally empty shell has one too.", "Energies are from the Fermi level, and states are counted down to −12 eV, or −17 for U 6d, Sb 5s and Sb 5p. A shell may have gaps between its marks, so its centre is a mean and needn't be a level. Weight in a distant band can pull a mark far out, and the centre too.", "In reality the 5f states of U are much changed by spin–orbit coupling and by correlation, which are left out, so their figures are only a rough guide.", "Densities of states are of both spins, and are converged to about 5%, except beside narrow peaks and in dips. Those at the Fermi level are averaged over about 0.1 eV, so beside a steep edge they take in its tail.", "The rest of the states lies in shells that aren't named, such as most elements' outer s, or in no orbital, as between the atoms. Most metals' empty p shells aren't projected on, so their neighbours' counts and shares take in part of that weight.", "The d shell of U is wide enough to take in part of the neighbours' states, so its weight in the filled states and at the Fermi level can be too high.", "These states are calculated without spin–orbit coupling, which would split Au 5d and Sb 5p.", "The remaining notes are on the crystal's structure and ground state.", "A partly filled 5f shell has several states in r²SCAN, and a calculation can end in one that is up to 0.1 eV per atom above the lowest, with another gap and another ranking of the magnetic orders. In our tests, r²SCAN's volumes for metals with moments on uranium ran from 4% too small to 7% too large.", "DFT can miss strong correlation in the 5f bands of uranium, so the real states at the Fermi level may be quite different.", "r²SCAN can give a metal moments that are too large, or that the real one lacks, and can choose the wrong order."], "caution": "The crystal's structure or ground state is in some doubt; see the notes after the results.", "values": {"filled_shells": {"U 6d": {"electrons_per_atom": 2.7, "centre_eV": -3.48, "lower_mark_eV": null, "upper_mark_eV": -0.9}, "U 5f": {"electrons_per_atom": 3.1, "centre_eV": -0.65, "lower_mark_eV": -2.0, "upper_mark_eV": -0.3}, "Au 5d": {"electrons_per_atom": 9.7, "centre_eV": -4.98, "lower_mark_eV": -6.2, "upper_mark_eV": -3.1}, "Sb 5s": {"electrons_per_atom": 1.6, "centre_eV": -9.58, "lower_mark_eV": -11.1, "upper_mark_eV": -4.7}, "Sb 5p": {"electrons_per_atom": 3.3, "centre_eV": -3.16, "lower_mark_eV": -6.4, "upper_mark_eV": -1.0}}, "states_at_the_fermi_level_per_eV_per_atom": 0.34, "mean_states_per_eV_per_atom_in_ranges_from_the_fermi_level": {"−1.5 to 0 eV": 0.83, "−0.3 to 0 eV": 0.48, "0 to 0.3 eV": 0.33, "0 to 1.5 eV": 0.98}, "shares_at_the_fermi_level_percent": {"U 5f": 53, "Sb 5p": 23, "U 6d": 15, "Au 5d": 3, "Sb 5s": 3, "the rest": 5}, "states_at_the_fermi_level_per_eV_per_atom_of_its_element": {"U 6d": 0.2, "U 5f": 0.72, "Au 5d": 0.039, "Sb 5s": 0.019, "Sb 5p": 0.16}}, "structure": {"origin_choice": 2, "cell": {"a": 4.416, "c": 10.145}, "sites": [["U", "2c", 0.25, 0.25, 0.2567], ["Au", "2a", 0.75, 0.25, 0], ["Sb", "2b", 0.75, 0.25, 0.5], ["Sb", "2c", 0.25, 0.25, 0.8172]], "relaxed_in": "r²SCAN", "starting_structure": "a calculated one from the Materials Project"}, "ground_state": {"method": "r²SCAN", "program": "our DFT code", "energy_above_hull_meV_per_atom": 0, "magnetic_order": "ferromagnetic", "kind_of_order_is_decided_in_this_method": false}, "notes_on_the_results": {"notes": ["Part of U 6d lies far down, among the s bands, which pull its lower mark down to −9.3 eV, so that isn't given as a value.", "Within 1.5 eV of the Fermi level the density of states, per eV and atom and averaged over about 0.1 eV, is highest (2.25) at +1.30 eV. Within 1.5 eV of the Fermi level it is lowest (0.29) at +0.30 eV.", "The remaining notes are on the crystal's structure and ground state.", "One compound that might be among its lowest competing phases, UAu₆ (structure by analogy, space group C2/c, with 14 atoms in its primitive cell), went uncalculated, so the energy above the hull may be too low.", "The ground state's moments on uranium are the spins alone, without the orbital moments that spin–orbit coupling brings. The real moments on uranium, and their order, may be quite different, and in many such metals they vanish.", "The magnetic order is undecided, since an order that lay near or below parallel spins in rougher runs has no final run on this structure.", "A distortion to a lower symmetry strains the crystal by up to 1.3% and shifts atoms by up to 0.07 Å, which is averaged out in the structure that is given.", "Spin–orbit coupling takes the ground state's density of states at the Fermi level from 0.34 to 0.50 per eV per atom."]}, "run_times": {"this_property": ["Our DFT code, r²SCAN single point with density of states (16 atoms, 128 k-points, 840-point k-mesh for the density of states, spin-polarised): 6.2 min on 16 vCPUs (AMD EPYC)."]}}